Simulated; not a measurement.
{"formula": "WSeS", "space_group": "P-3m1", "property": "point defect", "of": {"defect": "S vacancy"}, "method": {"name": "r²SCAN+rVV10 supercell at one k-point, searched from several starting structures in PBEsol, corrected for its size, and set against HSE06's band edges", "program": "VASP 6.6.1, with our DFT code for the band edges and the permittivity, and pydefect 0.10.1 for the correction", "known_error": "Seven anion vacancies' levels were 0.6 eV from measured ones on average; formation energies were 0.5 eV off for Schottky and Frenkel pairs, nearly all in halides, and a like calculation of neutral oxygen vacancies was 0.8 eV off."}, "notes": ["Charges from +2 to −2 were calculated, in a supercell of 54 atoms whose images lie 9.7 Å apart. There, at one mean-value k-point, away from Γ, VASP relaxed nine defect structures with PBEsol, and then, with r²SCAN+rVV10, the best at each charge that the defect held. A relaxation stops, often at its first step in the second functional, once it is predicted to gain under 4 meV more in the first or 8 meV in the second, and that gain is counted. One that runs out of steps may have up to 50 meV left. The size correction (after Kumagai and Oba) uses a static permittivity of 5.9 to 14.1 by axis."], "caution": "Some of these results are doubtful; see the notes after them.", "structure": {"cell": {"a": 3.234, "c": 12.83}, "sites": [["W", "2d", "1/3", "2/3", 0.2402], ["Se", "2d", "1/3", "2/3", 0.6274], ["S", "2d", "1/3", "2/3", 0.879]], "relaxed_in": "r²SCAN+rVV10", "starting_structure": "a calculated one from the Materials Project"}, "values": {"host_band_gap_eV": 1.39, "stable_charges": [0, -1], "transition_levels": [{"charges": "0/-1", "above_valence_band_eV": 1.17, "below_conduction_band_eV": 0.22}], "formation_energy_with_fermi_level_at_valence_band_top_eV": {"0": 2.22, "-1": 3.39}, "formation_energy_with_fermi_level_in_mid_gap_eV": 2.22, "growth_for_these_energies": {"favours_the_defect": "most", "chemical_potentials_from_elements_at_0_K_eV": {"S": -1.38}, "in_equilibrium_with": ["the phases into which the crystal would decompose, in its place", "elemental W", "solid WSe₂ from the Materials Project"]}, "opposite_growth": {"chemical_potentials_from_elements_at_0_K_eV": {"S": -0.45}, "in_equilibrium_with": ["the phases into which the crystal would decompose, in its place", "elemental Se", "solid WS₂ from the Materials Project"], "adds_to_formation_energy_eV": 0.92}, "unpaired_electrons": {"0": 0, "-1": 1}, "capture_of_a_carrier": {"charge_before": -1, "captures": "hole", "zero_phonon_line_eV": 1.17, "relaxation_energy_eV": 0.08, "mean_phonon_energy_meV": null, "huang_rhys_factor": null, "classical_barrier_to_nonradiative_capture_eV": null, "emission_peak_if_radiative_eV": 1.09, "emission_width_at_300_K_eV": 0.15}}, "ground_state": {"method": "r²SCAN+rVV10", "program": "our DFT code", "energy_above_hull_meV_per_atom": 11, "magnetic_order": "none"}, "notes_on_the_results": {"notes": ["Aligned by the mean electrostatic potential, HSE06's valence-band top lies 0.21 eV below r²SCAN+rVV10's, and its conduction-band bottom 0.19 eV above r²SCAN+rVV10's, whose gap is 0.99 eV with the supercell's settings. These values leave out spin–orbit coupling, which narrows the ground state's gap by 0.05 eV. Unless it is said below, a deep level stays put while those edges move, so its depth changes by that edge's shift.", "At a charge of 0, its 3 nearest W (at first 2.41 Å away) move about 0.05 Å inwards. At a charge of −1, with one unpaired electron and 77% of the atoms' spin on two W, its 3 nearest W (at first 2.41 Å away) move about 0.05 Å inwards.", "These energies put the crystal 11 meV per atom above its competing phases of other formulas, which is within the functional's error, so it is taken as level with them, which narrows the chemical potentials' range or fixes them.", "At a charge of −1 the defect can capture a hole from the valence-band top, which frees 1.17 eV. The atoms then move, by 1.7 amu^½ Å in mass-weighted distance, and give 0.08 eV to phonons, so the emission peaks at 1.09 eV. They relax too little within the cell for the phonons' energy to be told from noise, but by a classical estimate the band is 0.15 eV wide at half its height at 300 K. As it came, that energy is 19 meV, for a Huang–Rhys factor of 4.1, which is only for information. The two states' parabolas cross 3.8 eV up, which is the classical barrier to capture without light. Any error in HSE06's gap passes into these energies. With so little relaxation the barrier can't be told from noise either. In our tests in GaN, this method's emission peaks were 0.15 to 0.9 eV too low.", "These numbers aren't settled, and are only for information. With the Fermi level at the valence-band top, the formation energy came out at 5.04 eV at a charge of −2.", "The remaining notes are on the crystal's structure and ground state.", "Only estimates put some other structures of this formula higher, so one may still be lower. They rest on stored DFT results in VASP's r²SCAN+rVV10, shifted by a fit to the scale of our DFT code's r²SCAN+rVV10. Only the shift depends on structures that a learned potential relaxed.", "At its size, the gap in r²SCAN+rVV10 is typically 20 to 40% too narrow, by our tests, and can be under half the real one."]}, "run_times": {"this_property": ["Our DFT code, r²SCAN single point, 2 runs (6 atoms): 6 s (98 k-points) and 8 s (432 k-points) on 4 vCPUs (AMD EPYC).", "Our DFT code, r²SCAN single point with band energies, 4 runs (6 atoms): from 5 s (225 k-points, bands at 4 k-points) to 11 s (98 k-points, bands at 96 k-points) on 4 vCPUs (AMD EPYC), summing to 30 s.", "Our DFT code, HSE06 single point with band energies (6 atoms, 225 k-points, bands at 4 k-points): 71 s on 16 vCPUs (Intel Xeon).", "Our DFT code, r²SCAN DFPT Γ-point phonons, permittivity and Born charges with their ground state (6 atoms, 225 k-points, further k-points of its own for the field's response): 32 s on 4 vCPUs (AMD EPYC 9R45).", "pydefect, finite-size charge corrections, 10 runs: 2 to 3 s each on 4 vCPUs, summing to 21 s.", "Its runs, timed or not, include those on the perfect crystal, and any on an element, but not those behind its hull of competing phases."]}}